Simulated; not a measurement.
{"formula": "Mg2ZrPt5", "space_group": "I4/mmm", "property": "orbital make-up of the electronic states", "method": {"name": "r²SCAN, with Löwdin's projections of the states", "program": "our DFT code", "known_error": "In our tests on 61 crystals, our DFT code and VASP agreed within 0.05 eV on a centre and 1 point on a share nine times in ten, but another choice of orbitals often changes a share by 10 to 60% of itself, and typically moves a centre by 0.1 eV, or by 0.3 for an early metal's d and 0.7 for a metal's p."}, "notes": ["Our DFT code projects the states on free atoms' orbitals, made orthogonal by Löwdin's method, and our own script averages over energy, so counts and shares are approximate.", "A shell's centre is the mean energy of the middle 80% of its filled states, over all its element's atoms, and its marks are the means around their 10% and 90% points. Its count includes its share of the bonds, so a formally empty shell has one too.", "Energies are from the Fermi level, and states are counted down to −12 eV, or −17 for Zr 4d. A shell may have gaps between its marks, so its centre is a mean and needn't be a level. Weight in a distant band can pull a mark far out, and the centre too.", "Densities of states are of both spins, and are converged to about 5%, except beside narrow peaks and in dips. Those at the Fermi level are averaged over about 0.1 eV, so beside a steep edge they take in its tail.", "The rest of the states lies in shells that aren't named, such as most elements' outer s, or in no orbital, as between the atoms. Most metals' empty p shells aren't projected on, so their neighbours' counts and shares take in part of that weight.", "These states are calculated without spin–orbit coupling, which would split Pt 5d."], "values": {"filled_shells": {"Zr 4d": {"electrons_per_atom": 2.9, "centre_eV": -3.53, "lower_mark_eV": -6.0, "upper_mark_eV": -0.7}, "Pt 5d": {"electrons_per_atom": 9.1, "centre_eV": -3.36, "lower_mark_eV": -5.4, "upper_mark_eV": -1.3}}, "states_at_the_fermi_level_per_eV_per_atom": 0.33, "mean_states_per_eV_per_atom_in_ranges_from_the_fermi_level": {"−1.5 to 0 eV": 0.6, "−0.3 to 0 eV": 0.39, "0 to 0.3 eV": 0.3, "0 to 1.5 eV": 0.24}, "shares_at_the_fermi_level_percent": {"Pt 5d": 52, "Zr 4d": 14, "the rest": 34}, "states_at_the_fermi_level_per_eV_per_atom_of_its_element": {"Zr 4d": 0.37, "Pt 5d": 0.27}}, "structure": {"cell": {"a": 4.07, "c": 15.336}, "sites": [["Mg", "4e", 0, 0, 0.2516], ["Zr", "2a", 0, 0, 0], ["Pt", "2b", 0, 0, 0.5], ["Pt", "8g", 0, 0.5, 0.13]], "relaxed_in": "r²SCAN", "starting_structure": "a calculated one from the Alexandria database"}, "ground_state": {"method": "r²SCAN", "program": "our DFT code", "energy_above_hull_meV_per_atom": 48, "magnetic_order": "none"}, "notes_on_the_results": {"notes": ["Within 1.5 eV of the Fermi level the density of states, per eV and atom and averaged over about 0.1 eV, is highest (0.86) at −0.50 eV. Within 1.5 eV of the Fermi level it is lowest (0.088) at +1.00 eV."]}, "run_times": {"this_property": ["Our DFT code, r²SCAN single point with density of states (8 atoms, 9×9×9 k-mesh, 17×17×17 k-mesh for the density of states): 25 s on 16 vCPUs (AMD EPYC)."]}}